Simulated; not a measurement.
{"formula": "K2NbBr4Cl2", "space_group": "C2/m", "property": "relaxed structure and formation energy", "method": {"name": "r²SCAN+rVV10", "program": "dft"}, "notes": ["The hull is built from a list of measured and predicted phases of these elements, in the same method. Most of those were relaxed by a learned potential and then loosely by DFT, which in a few left the potential's cell as it was.", "In our tests the cohesive energies of 22 transition metals missed by 0.4 eV per atom on average, and a compound carries its elements' errors in proportion.", "The formation energy is relative to bcc K, bcc Nb, solid Br₂ and Cl₂ molecules.", "Our list of phases has no other structure of this formula, so none was compared.", "Its gap is called direct or indirect in the zone of the magnetic cell, which is twice as large as the crystal's primitive cell and folds its bands.", "Without a U, the gap in r²SCAN+rVV10 of a compound with moments on an open d shell can be several times too narrow.", "r²SCAN+rVV10 can choose the wrong magnetic order, or give one to a crystal that really has none."], "caution": "Some of these results are doubtful; see the notes after them.", "structure": {"cell": {"a": 12.067, "b": 7.49, "c": 7.571, "beta": 129.49}, "sites": [["K", "4i", 0.2495, 0, 0.7725], ["Nb", "2a", 0, 0, 0], ["Br", "8j", 0.032, 0.2446, 0.2735], ["Cl", "4i", 0.2508, 0, 0.2016]], "relaxed_in": "r²SCAN+rVV10", "before_relaxation": {"source": "a calculated one, made by putting other elements into a structure from the Materials Project or the Crystallography Open Database and relaxing it with the learned potential PET-OMat", "space_group": "C2/m", "cell": {"a": 12.77, "b": 7.565, "c": 7.549, "beta": 125.68}, "sites": [["K", "4i", 0.2459, 0, 0.7476], ["Nb", "2a", 0, 0, 0], ["Br", "8j", 0.0362, 0.2431, 0.2762], ["Cl", "4i", 0.2278, 0, 0.1592]]}}, "values": {"formation_energy_eV_per_atom": -1.658, "energy_above_hull_meV_per_atom": 0, "cohesive_energy_eV_per_atom": 3.57, "band_gap_eV": 0.55, "gap_is_direct": true, "least_direct_gap_eV": 0.55, "density_g_per_cm3": 3.53, "volume_Å3_per_atom": 29.34, "magnetic_order": "antiferromagnetic", "kind_of_order_is_decided_in_this_method": true, "net_moment_μB_per_formula_unit": 0.0, "dimensions_of_bonding": 3, "is_polar": false, "nearest_neighbours_Å": {"Nb–Cl": 2.37, "Nb–Br": 2.6, "K–Cl": 3.24}, "neighbours": {"K": "3 Cl (1 at 3.24 and 2 at 3.75 Å) and 8 Br (4 at 3.45, 2 at 3.64 and 2 at 3.68 Å) [1 more Cl at 4.33 Å]", "Nb": "2 Cl at 2.37 Å and 4 Br at 2.60 Å [NbCl₂Br₄ octahedron]", "Br": "1 Nb at 2.60 Å and 4 K (2 at 3.45, 1 at 3.64 and 1 at 3.68 Å)", "Cl": "1 Nb at 2.37 Å and 3 K (1 at 3.24 and 2 at 3.75 Å)"}, "lowest_mixture_of_other_formulas": [{"formula": "K2NbBr6", "space_group": "P4/mnc", "share_of_atoms": 0.667, "formation_energy_eV_per_atom": -1.494, "structure_is_by_analogy": true}, {"formula": "K2NbCl6", "space_group": "P4/mnc", "share_of_atoms": 0.333, "formation_energy_eV_per_atom": -1.969, "structure_is_from": "the Materials Project"}], "energy_above_that_mixture_meV_per_atom": -6}, "notes_on_the_results": {"notes": ["DFT reaches this structure both by itself and after a learned potential has taken the relaxation's first steps. Its relaxation looked for no distortion of lower symmetry, except any that an order of spins or orbitals brings. A separate calculation of its harmonic phonons, in the same method, gave an imaginary mode. That may mean that the crystal would distort at 0 K, but in a metal or a magnet it can also be only an error of that calculation. These values are for the structure as given."], "on_the_method": {"known_error": "On compounds with a large volume per atom in our tests, it missed measured formation enthalpies by 0.06 eV per atom and volumes by 1.7% on average. Its competing phases and elements may have used any of our builds. Put on one zero, their energies agreed within 0.13 meV per atom in nine of ten, but about one magnetic run in fifty ended in another state."}}, "run_times": {"relaxation_and_ground_state": ["The learned potential PET-MAD, first guess at the structure, which DFT may not use (9 atoms): 13 s on 4 vCPUs (AMD EPYC).", "r²SCAN+rVV10 single point, 7 runs (9 atoms): from 3 s (48 k-points, light settings) to 33 s (4×4×4 k-mesh, spin-polarised, light settings) on 4 vCPUs, summing to 1.9 min.", "r²SCAN+rVV10 single point, 13 runs (spin-polarised): from 5 s to 17 s (both of those: 18 atoms, 24 k-points, light settings) on 16 vCPUs, summing to 2.4 min.", "r²SCAN+rVV10 relaxation, 3 runs (9 atoms, spin-polarised): from 5 s (36 k-points, 2 steps) to 10 s (4×4×4 k-mesh, 6 steps) on 16 vCPUs (AMD EPYC), summing to 21 s.", "r²SCAN+rVV10 single point with band energies, 2 runs (18 atoms, 72 k-points, spin-polarised): 24 s (bands at 75 k-points) and 74 s (bands at 147 k-points) on 16 vCPUs.", "Together these used 78 vCPU-minutes."]}}